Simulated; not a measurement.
{"formula": "YPO4", "space_group": "I4_1/amd", "property": "point defect", "of": {"defect": "S on O's site"}, "method": {"name": "HSE06 supercell at one k-point, with the atoms held where r²SCAN left them after a search in PBEsol, and corrected for its size", "program": "VASP 6.6.1, with our DFT code for the band gap and the permittivities, and pydefect 0.10.1 for the correction", "known_error": "This sort of defect wasn't checked systematically, but donors' levels deeper than 0.1 eV were 0.3 eV from measured ones on average, and anion vacancies' 0.5 eV."}, "notes": ["Charges from +4 to −2 were calculated, in a supercell of 72 atoms whose images lie 9.8 Å apart. There, at one mean-value k-point, away from Γ, VASP relaxed 28 defect structures with PBEsol, and then, with r²SCAN, the best at each charge that the defect held. A relaxation stops, often at its first step in the second functional, once it is predicted to gain under 4 meV more in the first or 8 meV in the second, and that gain is counted. One that runs out of steps may have up to 50 meV left. The size correction (after Kumagai and Oba) uses a static permittivity of 8.2 to 9.3 by axis.", "No charge more positive than +4 was calculated, though it may reach one, so a level may be missing. An electron that might trap itself beside it wasn't sought. Only the nearest neighbours are listed, so longer bonds may be left out.", "The remaining notes are on the crystal's structure and ground state.", "The gap in r²SCAN is typically 20 to 30% too narrow, by our tests."], "caution": "Some of these results are doubtful; see the notes after them.", "structure": {"origin_choice": 2, "cell": {"a": 6.904, "c": 6.026}, "sites": [["Y", "4a", 0, 0.75, 0.125], ["P", "4b", 0, 0.25, 0.375], ["O", "16h", 0, 0.0754, 0.2157]], "relaxed_in": "r²SCAN", "starting_structure": "a measured one from the Crystallography Open Database"}, "values": {"host_band_gap_eV": 7.82, "stable_charges": [4, 2, 0, -2], "further_charges_may_be_stable": true, "transition_levels": [{"charges": "+4/+2", "above_valence_band_eV": 0.01, "below_conduction_band_eV": 7.82}, {"charges": "+2/0", "above_valence_band_eV": 1.6, "below_conduction_band_eV": 6.22}, {"charges": "0/-2", "above_valence_band_eV": 6.26, "below_conduction_band_eV": 1.56}]}, "ground_state": {"method": "r²SCAN", "program": "our DFT code", "energy_above_hull_meV_per_atom": 0, "magnetic_order": "none"}, "notes_on_the_results": {"notes": ["VASP then ran HSE06 on seven of the defect's structures and on the perfect cell, with the atoms held. Those are the states that were stable in r²SCAN or might become so, and the hybrid hasn't tested any other charge. The valence-band top is the perfect cell's highest level, moved by r²SCAN's step from its k-point to the true top, and the gap of 7.8 eV is HSE06's by our DFT code.", "As the Fermi level rises through the gap, the defect's charge goes from +4 to +2, then 0, then −2. (+4/+2) lies 0.01 eV above the valence-band top and 7.82 eV below the conduction-band bottom. It takes more than one electron at once (negative U), and there the charge +3 lies 0.47 eV higher. (+2/0) lies 1.60 eV above the valence-band top and 6.22 eV below the conduction-band bottom. It takes more than one electron at once (negative U), and there the charge +1 lies 0.19 eV higher. (0/−2) lies 6.26 eV above the valence-band top and 1.56 eV below the conduction-band bottom. It takes more than one electron at once (negative U), and there the charge −1 lies 0.97 eV higher.", "Counting from the valence-band top, the study from r²SCAN's energies, in the same gap, has (+2/0) at 1.53 eV; (0/−2) at 6.21 eV.", "At a charge of 0, it has 1 P at 1.96 Å and 2 Y at 2.51 to 2.61 Å, where O had 1 P at 1.54 Å and 2 Y at 2.31 to 2.38 Å, and lies 0.4 Å off the site. At a charge of −2, it has 2 Y at 2.46 to 2.53 Å, 5 O at 2.79 to 2.99 Å and 1 P at 2.82 Å, where O had 1 P at 1.54 Å, 2 Y at 2.31 to 2.38 Å and 5 O at 2.41 to 2.96 Å, and lies 0.3 Å off the site, and one P atom has moved 1.3 Å away from the defect's site. At a charge of +2, it has 1 O at 1.70 Å, where O had 1 P at 1.54 Å and 1 Y at 2.31 Å (of which 1 Y is now 2.76 Å away and 1 P is now 2.11 Å away), and lies 1.0 Å off the site. At a charge of +4, it has 2 O at 1.64 Å, where O had 1 P at 1.54 Å and 1 Y at 2.31 Å (of which 1 Y is now 2.77 Å away and 1 P is now 2.30 Å away), and lies 1.3 Å off the site.", "At a charge of +4, HSE06 leaves a force of 0.9 eV/Å, net of any in the perfect cell, on an atom, so that state might gain up to some tenths of an eV by relaxing.", "That near the valence-band top, and at so high a charge, (+4/+2) may not lie in the gap at all, given the error of the correction for the cell's size.", "In the study in r²SCAN, the last hole at a charge of +4 is bound hardly more deeply, if at all, than one that traps itself in the perfect crystal, which gains 0.53 eV with its self-interaction avoided. So it may belong or pass to the host, and that charge may not be stable. HSE06 often makes so wide a gap too narrow, by a few tenths of an eV or, in the widest, by over 2 eV, so levels may lie further from one edge or both than is given, and one just inside the true gap may be missed.", "The remaining notes are on the crystal's structure and ground state.", "Learned potentials relaxed some other structures of this formula and put them higher, and DFT didn't calculate them, so one may still be lower."]}, "run_times": {"this_property": ["Our DFT code, r²SCAN single point (12 atoms, 4×4×4 k-mesh): 6 s on 4 vCPUs (AMD EPYC).", "Our DFT code, HSE06 single point with band energies (12 atoms, 32 k-points, bands at 3 k-points): 19 s on 16 vCPUs (AMD EPYC).", "Our DFT code, r²SCAN single point with band energies (12 atoms, 5×5×5 k-mesh, bands at 4 k-points): 7 s on 4 vCPUs (AMD EPYC).", "Our DFT code, r²SCAN DFPT Γ-point phonons, permittivity and Born charges with their ground state (12 atoms, 4×4×4 k-mesh, further k-points of its own for the field's response): 24 s on 16 vCPUs (Intel Xeon).", "pydefect, finite-size charge corrections, 35 runs: 2 to 4 s each on 4 vCPUs (AMD EPYC), summing to 81 s.", "Its runs, timed or not, include those on the perfect crystal, and the semilocal search for the defect's structures."]}}